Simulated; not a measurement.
{"material": "amorphous Ta₅₈Nb₄₂ oxide", "family": "optical oxide films and glasses", "design": {"base": "Ta", "second": "Nb", "second_percent": 42, "third": null, "third_percent": 0, "fourth": null, "fourth_percent": 0}, "nominal_atomic_percent": {"Nb": 12.0, "O": 71.43, "Ta": 16.57}, "method": "One cell of this glass, which learned potentials quenched from the melt and DFT then relaxed. One cell's values scatter about the glass's. Springs kept the hot anions from pairing. So fast a quench leaves more disorder than a real glass has, and the composition may really crystallise or unmix. VASP then calculated the cells in r²SCAN+rVV10 at one k-point, without spin. A cell counts as relaxed if no force is over 0.15 eV/Å. A learned potential proposes how the ions follow a strain or a field, and directions in which it slides are pinned. That can leave one cell's modulus a fifth too high. The moduli are Voigt's averages, an upper bound. Neighbours are counted within 1.32 times the cation's usual distance to its three nearest anions, and their means are over the cations. The mean bond length averages each kind of bond's median. The formation energy is from the elements' crystals and molecules, whose runs had their own cutoff and k-meshes, with no correction. The electrons' responses are plain r²SCAN's. The spectrum is of independent electrons on a finer mesh, with the empty bands raised by HSE06's shift. Tauc's line is fitted where α is 30,000 to 200,000 per cm, and no gap is given where it ends well below the cells' lowest transitions. The index is at 633 nm, from ε∞ in a finite field, with that spectrum's dispersion.", "check_against_measurements": {"summary": "Against measurements on dense films and bulk glasses of oxides and oxynitrides, this method's mean error, and its root-mean-square error in a change, were: density 1% low and 5% (45 cases); Young's modulus 18% low and 21% (29 cases); index 1% high and 3% (34 cases); dielectric constant κ 3% low and 37% (76 cases); Tauc gap 13% low and 23% (31 cases, and 1 with no value). Over amorphous materials of all sorts, they were 1% high and 2% for 50 bond lengths, and 1% high and 13% for 53 coordination numbers. No formation energy or thermal conductivity was compared.", "properties": {"density": {"bar": "met", "least_change_taken_as_resolved": "12%"}, "Young's modulus": {"bar": "missed, with an error in a change of 21% (23% among films), against a bar of 11% and 64% for predicting no change", "least_change_taken_as_resolved": "26%"}, "refractive index": {"bar": "missed, with an error in a change of 4.1% among films, against a bar of 3.5% and 19% for predicting no change", "least_change_taken_as_resolved": "7%"}, "dielectric constant κ": {"bar": "missed, with an error in a change of 37% (45% among films), against a bar of 15% and 90% for predicting no change", "least_change_taken_as_resolved": "57%"}, "Tauc gap": {"bar": "missed, with an error in a change of 23%, against a bar of 9% and 39% for predicting no change", "least_change_taken_as_resolved": "26%"}, "mean bond length": {"bar": "missed, with an error in a change of 2.7% among films, against a bar of 2% and 22% for predicting no change", "least_change_taken_as_resolved": "4%"}, "mean coordination number": {"bar": "missed, with an error in a change of 13% (15% among films), against a bar of 10% and 69% for predicting no change", "least_change_taken_as_resolved": "17%"}}}, "atoms_in_the_cell": {"Nb": 12, "O": 70, "Ta": 16}, "density_g_per_cm3": 5.87, "youngs_modulus_gpa": 73.944, "mean_coordination": 5.571, "mean_bond_length_angstrom": 1.954, "formation_energy_ev_per_atom": -2.93, "bulk_modulus_gpa": 52.384, "shear_modulus_gpa": 29.233, "failures": [], "structure_from_the_learned_potential": {"cubic_cell_side_angstrom": 11.367, "positions_angstrom": {"Nb": [[1.265, 4.547, 8.458], [3.284, 9.199, 8.423], [10.842, 7.322, 4.291], [1.249, 2.879, 5.491], [10.302, 0.888, 1.401], [2.255, 6.151, 5.492], [1.154, 5.432, 2.461], [3.728, 10.677, 0.268], [4.513, 9.816, 3.137], [5.765, 3.684, 1.339], [0.038, 9.819, 11.198], [4.906, 6.375, 3.934]], "O": [[8.321, 1.43, 9.602], [8.381, 0.212, 0.889], [0.77, 2.81, 9.692], [9.987, 0.401, 3.492], [5.321, 9.7, 4.921], [5.233, 7.921, 3.059], [5.459, 0.062, 0.079], [9.474, 3.714, 8.778], [1.687, 0.21, 8.832], [0.291, 10.679, 6.01], [6.503, 3.718, 9.25], [1.897, 5.933, 7.381], [10.728, 0.983, 8.174], [2.578, 4.164, 5.396], [10.604, 10.28, 1.436], [0.294, 7.92, 11.201], [9.062, 6.554, 3.727], [5.024, 4.546, 11.242], [10.37, 9.084, 4.247], [11.132, 2.734, 4.427], [10.83, 0.517, 10.897], [7.165, 8.342, 7.33], [4.632, 7.988, 7.9], [8.654, 5.072, 10.903], [5.893, 11.018, 2.949], [2.175, 6.185, 1.002], [10.796, 4.928, 1.702], [2.989, 6.188, 3.563], [7.79, 5.428, 7.228], [5.37, 4.92, 2.939], [4.108, 6.643, 5.751], [2.804, 3.313, 8.282], [8.684, 3.973, 4.92], [4.763, 0.968, 5.29], [10.637, 9.764, 9.439], [6.53, 6.403, 5.331], [0.312, 7.222, 2.636], [9.916, 2.657, 0.082], [2.816, 7.888, 9.889], [0.341, 5.658, 9.686], [3.966, 10.349, 9.687], [7.565, 4.371, 1.932], [4.396, 2.584, 1.936], [6.733, 6.453, 9.149], [4.89, 5.134, 7.824], [1.955, 3.71, 2.212], [3.483, 10.454, 6.954], [8.068, 10.243, 4.937], [2.624, 1.356, 0.027], [9.523, 10.141, 7.186], [1.164, 7.638, 5.335], [7.358, 10.426, 9.611], [2.827, 5.117, 9.886], [2.373, 1.615, 4.008], [1.433, 9.133, 7.986], [1.931, 1.384, 6.441], [0.672, 1.381, 1.834], [0.644, 5.378, 4.328], [9.367, 2.489, 2.36], [10.006, 6.516, 6.033], [0.38, 3.679, 7.02], [1.813, 10.196, 11.335], [4.324, 2.213, 9.646], [6.778, 2.392, 0.372], [6.699, 11.26, 6.899], [7.375, 1.52, 4.238], [3.435, 0.069, 2.054], [2.916, 10.208, 4.165], [4.167, 9.189, 1.216], [9.471, 1.149, 5.834]], "Ta": [[5.948, 6.7, 7.383], [9.919, 10.743, 5.11], [6.459, 11.269, 4.881], [4.469, 4.088, 9.375], [2.541, 1.874, 2.145], [10.083, 2.077, 9.525], [1.665, 6.699, 10.663], [7.71, 10.036, 7.824], [9.215, 4.129, 1.095], [7.202, 0.628, 10.966], [0.131, 10.578, 7.923], [2.37, 1.755, 9.573], [9.153, 2.213, 4.316], [7.886, 4.874, 9.124], [3.12, 0.193, 5.494], [8.461, 5.768, 5.341]]}}, "structure_relaxed_by_dft": {"cubic_cell_side_angstrom": 11.321, "positions_angstrom": {"Nb": [[1.25, 4.498, 8.439], [3.262, 9.178, 8.391], [10.787, 7.301, 4.251], [1.247, 2.881, 5.436], [10.241, 0.897, 1.398], [2.219, 6.15, 5.51], [1.206, 5.428, 2.491], [3.699, 10.616, 0.25], [4.484, 9.765, 3.119], [5.763, 3.676, 1.335], [0.012, 9.742, 11.176], [4.865, 6.348, 3.922]], "O": [[8.297, 1.403, 9.534], [8.341, 0.205, 0.869], [0.795, 2.769, 9.629], [9.922, 0.416, 3.475], [5.289, 9.636, 4.906], [5.205, 7.874, 3.025], [5.429, 0.072, 0.109], [9.469, 3.698, 8.74], [1.691, 0.15, 8.781], [0.324, 10.638, 5.966], [6.512, 3.685, 9.189], [1.911, 5.911, 7.384], [10.72, 0.956, 8.137], [2.58, 4.16, 5.333], [10.568, 10.247, 1.465], [0.31, 7.862, 11.171], [9.04, 6.513, 3.669], [5.022, 4.53, 11.188], [10.294, 9.058, 4.198], [11.078, 2.741, 4.37], [10.772, 0.509, 10.85], [7.145, 8.316, 7.307], [4.609, 7.97, 7.877], [8.623, 5.075, 10.875], [5.864, 10.985, 2.947], [2.21, 6.128, 0.994], [10.789, 4.911, 1.719], [2.931, 6.191, 3.547], [7.777, 5.445, 7.205], [5.32, 4.884, 2.946], [4.075, 6.643, 5.726], [2.822, 3.283, 8.243], [8.646, 3.973, 4.92], [4.713, 0.965, 5.307], [10.559, 9.707, 9.417], [6.494, 6.397, 5.31], [0.356, 7.216, 2.615], [9.901, 2.677, 0.075], [2.85, 7.897, 9.899], [0.352, 5.621, 9.661], [3.95, 10.379, 9.625], [7.525, 4.399, 1.946], [4.387, 2.561, 1.92], [6.692, 6.422, 9.136], [4.882, 5.108, 7.768], [1.973, 3.694, 2.242], [3.415, 10.374, 6.891], [8.019, 10.214, 4.987], [2.621, 1.374, 0.018], [9.519, 10.082, 7.141], [1.139, 7.642, 5.332], [7.32, 10.355, 9.58], [2.836, 5.095, 9.832], [2.34, 1.581, 3.985], [1.407, 9.019, 7.979], [1.927, 1.411, 6.438], [0.659, 1.403, 1.808], [0.608, 5.374, 4.354], [9.285, 2.488, 2.342], [9.947, 6.563, 6.002], [0.378, 3.682, 6.967], [1.781, 10.167, 11.293], [4.358, 2.162, 9.578], [6.784, 2.396, 0.363], [6.622, 11.225, 6.908], [7.323, 1.527, 4.245], [3.421, 0.053, 2.052], [2.876, 10.12, 4.126], [4.148, 9.129, 1.194], [9.448, 1.161, 5.84]], "Ta": [[5.934, 6.687, 7.363], [9.886, 10.705, 5.097], [6.395, 11.233, 4.884], [4.488, 4.054, 9.323], [2.544, 1.855, 2.103], [10.066, 2.048, 9.491], [1.706, 6.66, 10.62], [7.689, 10.011, 7.79], [9.194, 4.133, 1.12], [7.158, 0.623, 10.902], [0.126, 10.483, 7.894], [2.405, 1.705, 9.493], [9.106, 2.214, 4.318], [7.888, 4.866, 9.094], [3.052, 0.19, 5.443], [8.412, 5.776, 5.308]]}}, "run_times": ["melt and quench on the learned potential PET-MAD-S 1.6 (with VASP's single points, to correct its pressure), 2 runs (98 atoms): 5,675 to 8,318 s each on 4 vCPUs (AMD EPYC).", "r²SCAN+rVV10 relaxation in VASP, 6 runs (98 atoms): 433 to 1,427 s each on 16 vCPUs (AMD EPYC, Intel Xeon).", "r²SCAN response to a field in VASP, 4 runs (98 atoms): 1,511 to 2,207 s each on 16 vCPUs (AMD EPYC, Intel Xeon).", "r²SCAN response to a field in VASP (again, by damped steps, as the Born charges had missed their sum rule), 3 runs (98 atoms): 3,010 to 7,017 s each on 16 vCPUs (AMD EPYC, Intel Xeon).", "r²SCAN+rVV10 force constants in VASP, 4 runs (98 atoms): 522 to 854 s each on 16 vCPUs (AMD EPYC, Intel Xeon).", "r²SCAN+rVV10 elastic constants in VASP, 6 runs (98 atoms): 899 to 1,463 s each on 16 vCPUs (AMD EPYC, Intel Xeon).", "HSE06 levels in VASP, 4 runs (98 atoms): 217 to 426 s each on 16 vCPUs (AMD EPYC, Intel Xeon).", "r²SCAN optical spectrum in VASP, 4 runs (98 atoms): 503 to 1,231 s each on 16 vCPUs (AMD EPYC, Intel Xeon).", "melt and quench on the learned potential PET-MAD-S 1.6, 4 runs (98 atoms): 7,927 to 10,199 s each on 4 vCPUs (AMD EPYC)."]}